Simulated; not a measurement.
{"formula": "HfGeO4", "space_group": "I4_1/amd", "property": "lattice thermal conductivity", "of": {"temperature_K": 600}, "method": {"name": "the phonons' Boltzmann equation with three-phonon, four-phonon and isotope scattering, and wave-like tunnelling between branches, on forces from r²SCAN", "program": "The DFT code, phono3py 4.13 and FourPhonon 1.3, with our own scripts for the force constants", "known_error": "In our test of r²SCAN near 300 K on 44 crystals that are bonded in three dimensions, it lay typically 13% above single crystals' measured values and 50% above polycrystals', and one in ten was off by a factor of 2."}, "notes": ["The crystal is taken as perfectly ordered, and any mixing of its elements on one kind of site, as in a solid solution, would usually lower the conductivity, and greatly if their masses differ widely.", "The conductivity is a mean over directions, for the perfect lattice as it is at 0 K, whether or not that survives to this temperature.", "The force constants were fitted to the forces in 76 randomly displaced supercells, with Born charges found by perturbation theory with r²SCAN.", "The strongest bonds set the cubic forces' share, which says little of a loosely held atom.", "The carriers' medians are weighted by the heat that each mode carries, and that of the free path needn't be the product of the other two. These medians follow whichever modes still carry the heat, so more scattering can raise them.", "Branches are counted from the lowest at each wavevector.", "The phonons' mesh has 686 wavevectors, and a listed mode's share of the heat is that of all its equivalent wavevectors together. The modes nearest Γ also stand for the longer waves that the mesh misses, so their shares, and those of the lowest frequencies, depend on the mesh.", "Tunnelling between branches is in the conductivity, and is left out of the shares of the heat and of the medians.", "The grains' walls are taken to scatter every phonon. The values by axis within one grain have the bulk crystal's tunnelling.", "Wavevectors q are in the reciprocal axes of the conventional cell.", "The values leave out spin–orbit coupling.", "The remaining notes are on the crystal's structure and ground state.", "The gap in r²SCAN is typically 20 to 30% too narrow, by our tests."], "caution": "The crystal's structure or ground state is in some doubt; see the notes after the results.", "structure": {"origin_choice": 2, "cell": {"a": 6.671, "c": 6.258}, "sites": [["Hf", "4a", 0, 0.75, 0.125], ["Ge", "4b", 0, 0.25, 0.375], ["O", "16h", 0, 0.0624, 0.1814]], "relaxed_in": "r²SCAN", "starting_structure": "a calculated one from the Open Quantum Materials Database"}, "values": {"conductivity_W_per_m_K": 6.3, "conductivity_by_axis_W_per_m_K": {"a": 6.0, "b": 6.0, "c": 7.0}, "isotopically_pure_conductivity_W_per_m_K": 6.4, "conductivity_in_100_nm_grains_W_per_m_K": 4.8, "conductivity_by_axis_within_one_100_nm_grain_W_per_m_K": {"a": 4.6, "b": 4.6, "c": 5.3}, "frequency_below_which_heat_is_carried_in_100_nm_grains_cm-1": {"50%": 91, "90%": 332}, "percent_of_heat_by_the_lowest_three_branches_in_100_nm_grains": 66, "lattice_thermal_diffusivity_mm2_per_s": 2.0, "isochoric_heat_capacity_MJ_per_m3_K": 3.23, "heat_carriers": {"median_free_path_nm": 21, "median_speed_km_per_s": 3.2, "median_lifetime_ps": 5.9, "percent_of_heat_capacity_that_carries_half_the_heat": 1.2}, "frequency_below_which_heat_is_carried_cm-1": {"50%": 78, "90%": 263}, "percent_of_heat_by_frequency_cm-1": {"0 to 100": 66, "100 to 200": 20, "200 to 300": 6, "300 to 400": 2, "400 to 500": 1, "500 to 600": 1, "over 600": 4}, "percent_of_heat_by_branch": {"1": 34, "2": 23, "3": 18, "4": 1, "5": 3, "6": 2, "7 to 36": 19}, "modes_that_carry_the_most_heat": [{"branch": 1, "at": "q = (1/7, 0, 0)", "equivalent_wavevectors": 4, "frequency_cm-1": 17, "speed_km_per_s": 2.4, "lifetime_ps": 150, "percent_of_heat": 4.3}, {"branch": 1, "at": "q = (1/7, 0, 1/7)", "equivalent_wavevectors": 8, "frequency_cm-1": 32, "speed_km_per_s": 3.1, "lifetime_ps": 35, "percent_of_heat": 3.4}, {"branch": 3, "at": "q = (1/7, 0, 1/7)", "equivalent_wavevectors": 8, "frequency_cm-1": 73, "speed_km_per_s": 6.7, "lifetime_ps": 7.6, "percent_of_heat": 3.2}, {"branch": 3, "at": "q = (1/7, 0, 0)", "equivalent_wavevectors": 4, "frequency_cm-1": 51, "speed_km_per_s": 6.8, "lifetime_ps": 12, "percent_of_heat": 2.9}, {"branch": 2, "at": "q = (1/7, 0, 0)", "equivalent_wavevectors": 4, "frequency_cm-1": 25, "speed_km_per_s": 3.5, "lifetime_ps": 40, "percent_of_heat": 2.6}, {"branch": 2, "at": "q = (1/7, 0, 1/7)", "equivalent_wavevectors": 8, "frequency_cm-1": 45, "speed_km_per_s": 4.2, "lifetime_ps": 14, "percent_of_heat": 2.3}, {"branch": 3, "at": "q = (1/7, 1/7, 1/7)", "equivalent_wavevectors": 8, "frequency_cm-1": 82, "speed_km_per_s": 6.1, "lifetime_ps": 6.5, "percent_of_heat": 2.0}, {"branch": 3, "at": "q = (0, 0, 1/7)", "equivalent_wavevectors": 2, "frequency_cm-1": 60, "speed_km_per_s": 7.6, "lifetime_ps": 12, "percent_of_heat": 2.0}], "heat_capacity_weighted_anharmonic_linewidth_percent_of_frequency": 3.0, "cubic_forces_at_classical_thermal_displacements_percent_of_harmonic": 18, "four_phonon_percent_of_heat_carrying_phonons_scattering": 9, "tunnelling_percent_of_conductivity": 9}, "ground_state": {"method": "r²SCAN", "program": "dft", "energy_above_hull_meV_per_atom": 20, "magnetic_order": "none"}, "notes_on_the_results": {"notes": ["The conductivity would be 9% higher without four-phonon scattering, and 1% higher in the relaxation-time approximation.", "Our own correction for the longest sound waves, which phono3py's mesh samples poorly, gives 11% of the conductivity.", "Tunnelling isn't calculated again for the mean values without four-phonon scattering, with one isotope of each element and in grains, but is held at 0.56 W/(m K).", "By the fitted force constants, the lowest optical mode at Γ is 115 cm⁻¹, moving the atoms mostly perpendicular to c, with 100% of its kinetic energy on O; and the lowest mode of the waves that double the cell, at the zone-boundary point q = (0, 0, 1), is 74 cm⁻¹, moving the atoms mostly perpendicular to c, with 67% of its kinetic energy on Hf, 23% on Ge and 10% on O.", "A separate calculation of its harmonic spectrum, by frozen waves, found no imaginary mode at its own wavevectors.", "The remaining notes are on the crystal's structure and ground state.", "The crystal lies 20 meV per atom above another structure of this formula, a measured one (COD 1001684) in space group I4_1/a."]}, "run_times": {"this_property": ["Drawing of randomly displaced supercells: 2 s on 4 vCPUs (Intel Xeon).", "r²SCAN single point, 42 runs: from 11 s (48 atoms, 4 k-points) to 39 s (48 atoms, 2×2×2 k-mesh) on 4 vCPUs (AMD EPYC), summing to 18 min.", "r²SCAN single point, 38 runs: from 12 s to 28 s (both of those: 60 atoms, 2×2×2 k-mesh) on 16 vCPUs, summing to 10 min.", "r²SCAN DFPT permittivity and Born charges with their ground state (12 atoms, 4×4×4 k-mesh, further k-points of its own for the field's response): 19 s on 4 vCPUs (AMD EPYC).", "phono3py and FourPhonon, phonon Boltzmann transport with three-phonon scattering and randomly sampled four-phonon processes, after a fit of force constants to given forces (12 atoms, 686 three-phonon q-points): 2.4 min on 16 vCPUs (AMD EPYC).", "Together these used 4.5 vCPU-hours."]}}